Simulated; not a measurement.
{"formula": "Pd6CuGa5", "space_group": "P2/m", "property": "Bader charges", "method": {"name": "r²SCAN, with Bader's analysis of the density", "program": "our DFT code", "known_error": "In our tests on over 100 crystals, our DFT code's and VASP's mean charges of an element differed by 0.01 e in the median, and by about 0.3 e at most, in perchlorates, where our DFT code's match a calculation with all the electrons."}, "notes": ["A Bader charge is not an oxidation state: in a salt it's usually smaller, and in an alloy it also counts how the atoms share the space.", "Our own script averages the atoms' charges, and gives any maximum of the density on a bond between two like atoms of a non-metal or metalloid to those atoms.", "Electrons between the atoms, as in an electride, count as an atom's unless the density has a maximum there."], "structure": {"cell": {"a": 4.294, "b": 6.146, "c": 6.809, "beta": 107.99}, "sites": [["Pd", "2i", 0, 0.2617, 0], ["Pd", "4o", 0.3286, 0.248, 0.6595], ["Cu", "1d", 0.5, 0, 0], ["Ga", "1e", 0.5, 0.5, 0], ["Ga", "2m", 0.1587, 0, 0.3145], ["Ga", "2n", 0.1688, 0.5, 0.3354]], "relaxed_in": "r²SCAN", "starting_structure": "a calculated one from the Alexandria database"}, "values": {"mean_charges_e": {"Pd": -0.53, "Cu": 0.22, "Ga": 0.6}, "mean_basin_volumes_Å3": {"Pd": 16.6, "Cu": 11.6, "Ga": 11.9}}, "ground_state": {"method": "r²SCAN", "program": "our DFT code", "energy_above_hull_meV_per_atom": 68, "magnetic_order": "none"}, "notes_on_the_results": {"notes": ["The remaining notes are on the crystal's structure and ground state.", "The crystal's structure is within 0.1 Å of space group Cmmm."]}, "run_times": {"this_property": ["Our DFT code, r²SCAN single point with Bader charges (12 atoms, 540 k-points): 29 s on 16 vCPUs (Intel Xeon)."]}}